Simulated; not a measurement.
{"formula": "LiZnP", "space_group": "F-43m", "property": "the gap in a hybrid whose exact exchange follows the crystal's screening at every distance", "method": {"name": "a range-separated dielectric-dependent hybrid, starting from the crystal as relaxed in r²SCAN", "program": "dft", "run_in": "DD-RSH-CAM with spin–orbit coupling", "in_general": "DD-RSH-CAM (Chen et al., 2018, Phys. Rev. Materials 2, 073803) has full exact exchange at short range, and at long range a share 1/ε∞, by r²SCAN. Elements beyond Ni bring spin–orbit coupling, except beside some lanthanides. Zero-point motion is omitted. On 37 semiconductors without O or Cu, at measured cells, its mean error was 0.16 eV, and plain HSE06's 0.22. Many oxides' gaps are 0.5 to 1 eV too wide. The DFT code gives the permittivity, the screening and the levels. Our own scripts fit the range, and find the band edges, taking levels between the k-mesh's points from a like hybrid of shorter range."}, "notes": ["The DFT code calculated the crystal as relaxed in r²SCAN, with no atom moved, and made its orbitals self-consistent in the dielectric-dependent hybrid DD-RSH-CAM. Here its share of exact exchange falls from 100% at short range to 11.4% at long range, and the rest is PBE's. The share is half way down when two electrons are 0.38 Å apart.", "The share at long range is the inverse of the electronic permittivity, which by perturbation theory in r²SCAN is 8.75."], "structure": {"cell": {"a": 5.705}, "sites": [["Li", "4a", 0, 0, 0], ["Zn", "4b", 0.5, 0.5, 0.5], ["P", "4c", 0.25, 0.25, 0.25]], "relaxed_in": "r²SCAN", "starting_structure": "a measured one from the Crystallography Open Database"}, "values": {"band_gap_by_DD-RSH-CAM_in_eV": 1.97, "excess_of_the_least_direct_gap_over_the_band_gap_by_DD-RSH-CAM_in_eV": 0.79, "electronic_permittivity_by_r²SCAN": 8.75, "inverse_range_of_the_screening_in_Å⁻¹": 1.25}, "notes_on_the_results": {"notes": ["The inverse range, μ = 1.25 Å⁻¹, is fitted to the screening, as calculated at 180 wavevectors in the random-phase approximation on r²SCAN's bands.", "Band gap in DD-RSH-CAM, with spin–orbit coupling: 1.97 eV, indirect, from Γ to X. The least direct gap is 2.76 eV, at Γ. Without the coupling the band gap is 1.99 eV."]}, "run_times": {"this_calculation": ["r²SCAN DFPT permittivity and Born charges with their ground state (3 atoms, 7×7×7 k-mesh, 7×7×7 k-mesh for the density and further k-points of its own for the field's response): 5 s on 4 vCPUs (AMD EPYC).", "RPA@r²SCAN dielectric matrix at one q-point with its ground state (3 atoms, 2×2×2 k-mesh, 417 empty bands, 150 eV screening cutoff): 2 s on 4 vCPUs (AMD EPYC).", "DD-RSH-CAM single point (3 atoms, 6×6×6 k-mesh): 6 s on 16 vCPUs (Intel Xeon).", "r²SCAN+SOC single point with band energies (3 atoms, 5×5×5 k-mesh, with a search for the band edges over many further k-points): 4 s on 4 vCPUs (AMD EPYC).", "DD-RSH-CAM+SOC single point (3 atoms, 6×6×6 k-mesh): 18 s on 16 vCPUs (AMD EPYC).", "Together these used 7.1 vCPU-minutes."]}}